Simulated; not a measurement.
{"material": "amorphous SiO₂/largely crystalline HfO₂ with an oxide layer of 50% B and 50% Ca", "family": "dipole layers between amorphous silica and largely crystalline hafnia", "design": {"dopant": "Ca", "codopant": "B", "share": 50}, "added_cations_1e14_per_cm2": {"B": 3.63, "Ca": 3.63}, "method": "Learned potentials made this structure. NEP89 quenched the two films, and PET-MAD relaxed them, and then, with every mass set to 25 u, melted the middle of the stack at 5000 K, held it at 3200 K for 4.5 ps, cooled it to 1400 K in 9 ps and then to 100 K, and relaxed it. r²SCAN at 500 eV (PAW, Γ point, dipole correction) then relaxed it for up to 12 steps, towards 0.12 eV/Å. Atoms tagged 0 stayed where the potentials put them, and those tagged 2 moved as one body. The undoped stacks' and crystalline oxides' values were calculated beforehand in the DFT code, with the same PAW files. A threshold shift is the vacuum step of a blank, which is the same stack with a layer of HfO₂, less this stack's.", "check_against_measurements": "This method missed its check: for six elements, differences between mean shifts were 0.32 V off, where 0.25 was allowed and predicting no change gives 0.44. That supports a large change's direction, and not its size. The other quantities are unchecked. No measured shift was compared for B. No measured shift was compared for Ca.", "limits": "There is no silicon channel, gate metal or fixed charge, and the layer was put at the interface by hand. The potentials have no explicit long-range electrostatics. PET-MAD's energies favour large dipoles more than r²SCAN's do, so it probably exaggerates differences between layers. The slab's free faces can set its gap. The melt's height is fixed by an assumed volume for each oxide, which the added thickness mostly repeats.", "note": "This is one small glass. Its step scatters from glass to glass by 0.6 to 1.2 V, depending on the layer, so only the mean of many is a prediction. A state's shares are as the DFT code divides it among the atoms, and another division would give other shares.", "zero_of_the_shifts": "The blank only adds HfO₂ to HfO₂, which should shift nothing, yet its vacuum step lies 0.26 ± 0.05 V from that of the stack with no layer, for an unknown cause. So the zero of these shifts is unsure by about that much, and those from the blank were mostly more negative than the measured ones.", "threshold_shift_of_all_cells_V": {"mean": -0.657, "standard_error": 0.076, "cells": 128, "mean_from_the_stack_with_no_layer": -0.392}, "r2SCAN": {"vacuum_step_hafnia_less_silica_eV": -0.309, "slab_gap_eV": 3.462, "highest_filled_state_shares": {"O": 0.93, "Si": 0.01, "Hf": 0.0, "B": 0.04, "Ca": 0.01}, "lowest_empty_state_shares": {"O": 0.54, "Si": 0.42, "Hf": 0.0, "B": 0.0, "Ca": 0.03}, "threshold_shift_V": -0.836, "largest_force_left_eV_per_angstrom": 0.349, "dopants": {"B": {"effective_coordination_number": 3.1, "oxygen_bond_angstrom": 1.39, "share_of_its_oxygens_on_Si": 0.36, "share_of_its_oxygens_on_Hf": 0.36}, "Ca": {"effective_coordination_number": 4.26, "oxygen_bond_angstrom": 2.317, "share_of_its_oxygens_on_Si": 0.65, "share_of_its_oxygens_on_Hf": 0.35}}, "Si_O_Si_bridges": 40, "oxygens_on_one_Si": 15, "O_O_bonds": 0}, "structure_from_the_learned_potentials": {"cell_angstrom": [10.5, 10.5, 29.0], "elements": "O O O O O O O O O Si O O Si Si O Si Si Si O O O O O O O Si O O O O O Si O O O O O O O O O O Si Si Si O Si O O O Si O O O Si Si O O Si Si Si O Si O Si Si O O Si O Si Si O Hf O O Hf Hf Hf O O Hf Hf O O O O Hf O O O O Hf Hf Hf Hf Hf O O O O Hf Hf O O O Hf O Hf O O O Hf Hf O O Hf O O Hf O Hf O O O Hf Hf O O O O O O Hf O O O O O O O O O O B Ca O O Ca Ca O O B O B O O O B Ca O O", "tags": "011011101101010001010010001001110010000111001101111111010001000001001111211122121221111211221111112221122222122211212222221212211111221222121111111111111111111111", "positions_angstrom": [[2.528, 2.356, 8.04], [2.396, 8.089, 11.116], [6.253, 3.561, 13.722], [9.384, 2.866, 5.767], [2.016, 1.613, 15.356], [0.516, 3.734, 16.114], [5.995, 9.829, 13.523], [5.701, 1.542, 8.425], [4.353, 1.983, 10.583], [2.378, 8.743, 9.659], [9.777, 0.232, 6.037], [1.003, 7.254, 14.037], [1.121, 2.605, 8.814], [1.917, 0.153, 16.104], [4.651, 5.591, 5.497], [5.046, 5.304, 8.652], [5.757, 1.38, 6.812], [10.288, 10.143, 9.797], [10.267, 6.33, 7.853], [3.124, 4.23, 15.908], [6.161, 8.542, 8.155], [0.676, 4.146, 8.657], [9.275, 8.513, 13.201], [8.3, 8.687, 6.485], [2.06, 7.514, 8.638], [2.782, 2.344, 6.421], [3.564, 10.26, 12.452], [6.246, 7.569, 5.712], [6.214, 5.723, 7.62], [9.642, 1.002, 10.436], [1.394, 10.062, 9.496], [8.543, 5.782, 11.5], [2.756, 3.814, 5.733], [6.211, 10.37, 6.338], [7.073, 1.946, 10.556], [10.495, 1.789, 7.972], [9.468, 9.701, 8.491], [2.093, 6.323, 6.328], [4.251, 1.66, 6.199], [3.84, 9.188, 9.087], [1.61, 2.261, 10.347], [5.465, 8.797, 10.988], [6.706, 8.83, 6.658], [8.045, 3.649, 6.354], [4.82, 9.321, 12.444], [7.813, 9.961, 11.332], [3.29, 5.213, 6.316], [9.614, 5.946, 12.715], [8.386, 1.552, 12.831], [4.841, 6.66, 9.601], [3.024, 2.781, 10.898], [5.549, 4.018, 9.525], [10.161, 8.968, 10.923], [8.033, 7.316, 11.17], [1.117, 7.121, 7.367], [8.236, 1.07, 11.357], [1.428, 1.684, 5.772], [7.371, 4.934, 5.525], [9.78, 4.975, 8.619], [1.993, 3.086, 16.103], [6.162, 5.963, 6.014], [6.855, 2.518, 6.377], [9.676, 9.382, 6.92], [8.59, 4.231, 7.793], [10.389, 1.69, 6.341], [5.171, 8.34, 9.444], [3.717, 4.89, 7.846], [0.492, 8.458, 6.675], [8.732, 8.688, 11.68], [9.236, 5.216, 10.131], [5.747, 2.398, 9.782], [9.912, 7.11, 13.834], [3.566, 9.044, 23.503], [3.711, 4.192, 18.197], [0.153, 2.776, 19.255], [8.92, 8.06, 17.351], [1.817, 2.643, 23.072], [1.817, 7.892, 23.07], [10.295, 4.385, 17.896], [7.068, 6.603, 23.439], [3.544, 0.201, 19.761], [3.566, 5.228, 21.972], [5.317, 7.891, 23.071], [0.541, 9.84, 15.902], [3.264, 9.787, 15.997], [1.782, 0.281, 17.801], [8.504, 5.47, 17.888], [0.07, 10.479, 21.972], [0.001, 8.037, 19.48], [3.651, 5.485, 19.855], [0.064, 3.794, 23.496], [5.316, 9.359, 21.683], [1.865, 1.644, 19.389], [5.333, 1.567, 19.379], [5.326, 6.886, 19.34], [0.063, 9.454, 17.996], [6.986, 4.14, 18.356], [7.154, 8.035, 19.358], [0.068, 6.604, 23.439], [3.568, 1.354, 23.445], [1.817, 4.108, 21.681], [6.975, 9.504, 17.883], [3.663, 9.378, 18.063], [8.819, 9.362, 21.679], [1.819, 1.381, 21.491], [8.82, 6.633, 21.485], [8.817, 2.641, 23.065], [0.068, 9.046, 23.497], [8.84, 1.586, 19.303], [7.064, 3.792, 23.492], [5.314, 1.38, 21.485], [7.068, 1.352, 23.436], [8.814, 6.856, 19.364], [1.801, 6.838, 19.354], [5.317, 6.63, 21.487], [7.079, 2.726, 19.775], [5.315, 2.642, 23.066], [8.816, 4.111, 21.678], [8.822, 1.383, 21.483], [0.066, 5.227, 21.97], [1.819, 6.63, 21.487], [7.067, 10.476, 21.97], [8.819, 0.097, 17.881], [3.567, 3.795, 23.498], [1.926, 5.296, 18.052], [7.066, 5.228, 21.97], [3.567, 10.477, 21.976], [10.472, 5.493, 19.779], [7.062, 0.212, 19.747], [5.281, 8.211, 17.707], [3.608, 2.774, 19.721], [0.121, 0.245, 19.762], [1.82, 9.356, 21.679], [8.818, 7.894, 23.067], [5.394, 2.942, 17.826], [3.567, 6.603, 23.442], [0.067, 1.353, 23.442], [5.314, 4.109, 21.676], [3.581, 7.968, 19.6], [7.067, 9.044, 23.496], [7.028, 5.507, 19.904], [2.335, 2.684, 17.659], [5.533, 5.804, 13.214], [1.906, 8.167, 17.763], [5.496, 7.075, 13.688], [2.01, 6.377, 15.956], [0.025, 6.38, 16.924], [7.328, 4.856, 11.986], [1.631, 9.199, 12.946], [3.55, 6.256, 11.708], [9.041, 6.938, 15.189], [8.627, 2.997, 17.771], [6.418, 9.086, 14.67], [4.428, 7.827, 13.151], [6.425, 4.655, 13.052], [3.033, 4.132, 11.618], [5.335, 0.224, 17.859], [5.354, 5.463, 17.895], [9.454, 7.081, 16.485], [6.857, 1.538, 14.347], [6.892, 9.747, 15.725], [6.333, 7.688, 14.559]]}, "structure_after_r2SCAN": {"cell_angstrom": [10.5, 10.5, 29.0], "elements": "O O O O O O O O O Si O O Si Si O Si Si Si O O O O O O O Si O O O O O Si O O O O O O O O O O Si Si Si O Si O O O Si O O O Si Si O O Si Si Si O Si O Si Si O O Si O Si Si O Hf O O Hf Hf Hf O O Hf Hf O O O O Hf O O O O Hf Hf Hf Hf Hf O O O O Hf Hf O O O Hf O Hf O O O Hf Hf O O Hf O O Hf O Hf O O O Hf Hf O O O O O O Hf O O O O O O O O O O B Ca O O Ca Ca O O B O B O O O B Ca O O", "tags": "011011101101010001010010001001110010000111001101111111010001000001001111211122121221111211221111112221122222122211212222221212211111221222121111111111111111111111", "positions_angstrom": [[2.528, 2.356, 8.04], [2.428, 8.184, 11.073], [6.584, 3.822, 13.991], [9.384, 2.866, 5.767], [2.737, 1.9, 14.733], [1.225, 4.003, 15.547], [6.008, 10.027, 13.353], [5.701, 1.542, 8.425], [4.369, 2.025, 10.606], [2.401, 8.781, 9.604], [9.777, 0.232, 6.037], [1.379, 7.118, 13.618], [1.121, 2.605, 8.814], [2.67, 0.418, 15.455], [4.651, 5.591, 5.497], [5.046, 5.304, 8.652], [5.757, 1.38, 6.812], [10.324, 10.18, 9.752], [10.267, 6.33, 7.853], [3.801, 4.53, 15.32], [6.161, 8.542, 8.155], [0.676, 4.146, 8.657], [9.61, 8.432, 13.122], [8.3, 8.687, 6.485], [2.06, 7.514, 8.638], [2.782, 2.344, 6.421], [3.524, 10.331, 12.389], [6.246, 7.569, 5.712], [6.214, 5.723, 7.62], [9.674, 1.016, 10.424], [1.422, 10.11, 9.411], [8.611, 5.781, 11.467], [2.756, 3.814, 5.733], [6.211, 10.37, 6.338], [7.074, 1.891, 10.562], [10.495, 1.789, 7.972], [9.468, 9.701, 8.491], [2.093, 6.323, 6.328], [4.251, 1.66, 6.199], [3.852, 9.199, 9.006], [1.632, 2.297, 10.351], [5.47, 8.88, 10.936], [6.706, 8.83, 6.658], [8.045, 3.649, 6.354], [4.806, 9.421, 12.383], [7.945, 9.954, 11.45], [3.29, 5.213, 6.316], [9.867, 5.863, 12.482], [8.466, 1.649, 12.82], [4.838, 6.67, 9.579], [3.034, 2.796, 10.955], [5.577, 4.01, 9.501], [10.24, 8.975, 10.835], [8.129, 7.33, 11.197], [1.117, 7.121, 7.367], [8.284, 1.085, 11.383], [1.428, 1.684, 5.772], [7.371, 4.934, 5.525], [9.78, 4.975, 8.619], [2.704, 3.357, 15.501], [6.162, 5.963, 6.014], [6.855, 2.518, 6.377], [9.676, 9.382, 6.92], [8.59, 4.231, 7.793], [10.389, 1.69, 6.341], [5.156, 8.334, 9.431], [3.717, 4.89, 7.846], [0.492, 8.458, 6.675], [8.877, 8.673, 11.686], [9.183, 5.191, 10.079], [5.761, 2.395, 9.787], [10.264, 6.969, 13.606], [4.308, 9.263, 22.905], [4.452, 4.426, 17.585], [0.906, 3.011, 18.689], [9.556, 8.272, 16.871], [2.559, 2.862, 22.475], [2.56, 8.111, 22.472], [11.069, 4.631, 17.342], [7.811, 6.822, 22.841], [4.255, 0.433, 19.137], [4.308, 5.447, 21.374], [6.06, 8.11, 22.473], [1.37, 10.022, 15.118], [4.072, 10.145, 15.508], [2.382, 0.55, 17.13], [9.208, 5.885, 17.2], [0.813, 10.697, 21.374], [0.744, 8.306, 18.937], [4.408, 5.699, 19.257], [0.807, 4.012, 22.898], [6.058, 9.577, 21.085], [2.596, 1.862, 18.772], [6.09, 1.818, 18.785], [6.04, 7.103, 18.77], [0.772, 9.65, 17.402], [7.714, 4.398, 17.702], [7.848, 8.269, 18.886], [0.81, 6.823, 22.841], [4.311, 1.572, 22.847], [2.56, 4.326, 21.083], [7.751, 9.683, 17.354], [4.42, 9.632, 17.494], [9.562, 9.581, 21.081], [2.562, 1.6, 20.893], [9.563, 6.852, 20.887], [9.559, 2.86, 22.468], [0.81, 9.264, 22.899], [9.586, 1.826, 18.711], [7.807, 4.011, 22.894], [6.056, 1.598, 20.887], [7.811, 1.571, 22.838], [9.54, 7.15, 18.854], [2.522, 7.09, 18.781], [6.059, 6.849, 20.889], [7.815, 2.971, 19.127], [6.058, 2.861, 22.468], [9.559, 4.329, 21.08], [9.565, 1.601, 20.885], [0.809, 5.446, 21.373], [2.562, 6.848, 20.889], [7.81, 10.695, 21.372], [9.562, 0.36, 17.252], [4.31, 4.014, 22.9], [2.669, 5.528, 17.506], [7.809, 5.446, 21.372], [4.31, 10.696, 21.378], [11.172, 5.729, 19.204], [7.84, 0.449, 19.162], [6.02, 8.447, 17.175], [4.36, 2.999, 19.091], [0.846, 0.463, 19.15], [2.562, 9.575, 21.081], [9.561, 8.113, 22.469], [6.155, 3.172, 17.194], [4.309, 6.821, 22.844], [0.81, 1.572, 22.844], [6.057, 4.328, 21.078], [4.292, 8.189, 19.018], [7.81, 9.262, 22.898], [7.807, 5.709, 19.279], [3.065, 2.926, 17.047], [5.626, 5.893, 13.203], [2.632, 8.434, 17.175], [5.674, 7.202, 13.509], [2.654, 6.677, 15.495], [0.729, 6.628, 16.532], [7.412, 4.903, 12.023], [1.527, 9.374, 12.836], [3.183, 6.326, 11.985], [9.462, 6.674, 14.95], [9.403, 3.331, 17.214], [6.737, 9.261, 14.289], [4.509, 7.917, 13.143], [6.579, 4.805, 13.156], [3.037, 4.131, 11.706], [6.113, 0.471, 17.284], [6.084, 5.709, 17.291], [9.876, 6.93, 16.262], [6.989, 1.708, 14.42], [7.479, 9.876, 15.221], [6.681, 7.866, 14.127]]}, "run_times": ["melt and quench of 2 cells with the learned potential PET-MAD, 64 runs (162 atoms): 2,116 to 6,489 s each on 4 vCPUs (AMD EPYC, Intel Xeon).", "r²SCAN relaxation, 128 runs (162 atoms): 113 to 1,052 s each on 16 vCPUs (AMD EPYC, Intel Xeon).", "HSE06 single point, 4 runs (162 atoms): 430 to 796 s each on 16 vCPUs (AMD EPYC, Intel Xeon)."]}